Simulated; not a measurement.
{"material": "Sb(0001) on HfO₂(110) (polar orthorhombic hafnia structure)", "family": "metal films on oxides and halides", "design": {"metal": "Sb(0001)", "substrate": "o-HfO2(110)"}, "interface": "Sb(0001) on HfO₂(110) (polar orthorhombic hafnia structure)", "metal_structure": "α-arsenic", "model": "A clean film on a clean face, at 0 K. It is strained to a common cell with at least six of its atoms to a layer, and never to a smaller one or a multiple of that, even where the two lattices match, so it usually meets the face at many different sites. The work of adhesion is the work to part them, or twice the metal's surface energy if that is less. The contact angle follows from it by the Young–Dupré equation.", "method": "r²SCAN+rVV10 with PAW at 450 eV, in the DFT code. The learned potential PET-MAD searched for the face's reconstruction and the film's placing, and DFT relaxed the lowest that it found, with the ceramic's lower half held and the film's outer layers rigid. There is no dipole correction. The metal's surface energy is for the film's own strain, by r²SCAN+rVV10, with its own PAW datasets and a smooth cutoff centred on 300 eV. The crystal was strained in the plane as the film is, and its planes' spacing was relaxed. A slab of eight such planes, with one cell in the plane and so no room to reconstruct, was relaxed along its normal, and counted from that crystal. Left free, its planes had moved sideways by under 0.5 Å. With no strain that method gives 0.29 J/m², against 0.30 at 450 eV in the DFT code. Each material's crystal, the ceramic's surface energy and an insulator's band edges were calculated once beforehand, and aren't among this design's timed runs. The crystals and edges are from the DFT code, and a surface energy whose method isn't given above is from the DFT code.", "check_against_measurements": {"summary": "The work of adhesion was compared with published wetting, mostly read at second hand (Harding 1970, Ogino 1973, Li 1992, Gladkikh 2015, and others). Nearly all is of liquid drops, whose works were divided by 0.78, the median ratio of the liquids' measured tensions to the calculated surface energies. On 46 pairs, changes were 0.73 J/m² off, against 0.84 for predicting none, but changes of substrate alone were no better than predicting none, and Fe, Co and Ni on silica came out about 1 J/m² too low. So the least change is supported only for a change of metal. A single contact angle, fitted to all pairs, does better, at 0.60. Pairs that reacted in the laboratory were left out, though some are allowed here, such as Ti on MgO. The angle was not scored, and the height and the barrier are unchecked. Three pairs that were found later, on Y₂O₃ and BaTiO₃, were missed by 0.4 to 0.6 J/m², and leave those figures nearly as they are. Only 16 of the listed crystals were compared, so the rest are unchecked, as are films of Sb, Bi and compounds.", "properties": {"work of adhesion": {"bar": "missed, with an error in a change of 0.73 J/m² where at most 0.45 was allowed, and 73% of signs right where 80% were needed", "least_change_taken_as_resolved": "0.8 J/m²"}}, "failed": {"a work of adhesion's change between two substrates": "an error in a change of 0.68 J/m², against a bar of 0.45 and 0.60 for predicting no change"}}, "caution": "Some of these results are doubtful; see the notes after them.", "work_of_adhesion_J_per_m2": 0.42, "work_to_part_J_per_m2": 0.57, "work_to_part_before_sides_relax_J_per_m2": 0.61, "work_to_part_by_PET_MAD_J_per_m2": 0.37, "given_back_as_sides_relax_J_per_m2": {"film": 0.03, "ceramic": 0.02}, "contact_angle_degrees": 0, "metal_surface_energy_J_per_m2": 0.21, "ceramic_surface_energy_mean_of_both_faces_J_per_m2": 2.02, "first_layer_above_highest_ceramic_atom_angstrom": 2.61, "first_layer_to_nearest_ceramic_atom": {"Sb–O": {"least_angstrom": 2.91, "mean_angstrom": 3.28, "film_atoms": 10, "film_atoms_near_the_least": 4, "near_means_within_angstrom": 0.35}, "Sb–Hf": {"least_angstrom": 3.15, "mean_angstrom": 3.37, "film_atoms": 10, "film_atoms_near_the_least": 7, "near_means_within_angstrom": 0.35}}, "in_the_top_angstrom_of_a_cell_of_the_bare_face": "4 O and 2 Hf", "area_angstrom2": 146.3, "film_principal_strains": [-0.033, -0.0674], "angle_as_laid_between_film_shortest_in_plane_bond_and_face_shortest_repeat_degrees": 0.0, "k_mesh": [4, 2, 1], "electron_barrier_with_HSE06_edges_eV": 3.43, "ceramic_HSE06_gap_on_its_mesh_eV": 6.14, "barrier_range_over_the_middle_atoms_eV": 0.22, "barrier_definition": "The bulk's HSE06 conduction edge, lined up on the electrostatic potential at the slab's middle atoms, less the slab's r²SCAN+rVV10 Fermi level. The range is the span of those atoms' line-ups. That span is between single sites of a thin, relaxed slab, and isn't the mean's error. In 173 test designs the innermost atoms alone moved the mean by at most about 0.25 eV.", "bulk_HSE06_and_r2SCAN_edges_seconds_on_16_CPUs": 103, "crystals": ["HfO₂ is indexed in Pca21, with a = 5.230 Å, b = 5.018 Å, c = 5.045 Å, as DFT relaxed it. It started from the Materials Project's entry mp-685097, which PET-MAD relaxed first.", "Sb is indexed in R-3m, with a = 4.328 Å, c = 11.344 Å, as DFT relaxed it. It started from the Crystallography Open Database's entry 9009655, which PET-MAD relaxed first."], "structure_relaxed_by_PET_MAD": {"cell_angstrom": [[-7.248, 0.0, 0.0], [0.0, -20.179, 0.0], [0.0, 0.0, 32.942]], "elements": ["O", "O", "O", "O", "O", "O", "O", "O", "O", "O", "O", "O", "Hf", "Hf", "Hf", "Hf", "Hf", "Hf", "Hf", "Hf", "O", "O", "O", "O", "O", "O", "O", "O", "Hf", "Hf", "Hf", "Hf", "Hf", "Hf", "Hf", "Hf", "O", "O", "O", "O", "O", "O", "O", "O", "O", "O", "O", "O", "O", "O", "O", "O", "O", "O", "O", "O", "O", "O", "O", "O", "Hf", "Hf", "Hf", "Hf", "Hf", "Hf", "Hf", "Hf", "O", "O", "O", "O", "O", "O", "O", "O", "Hf", "Hf", "Hf", "Hf", "Hf", "Hf", "Hf", "Hf", "O", "O", "O", "O", "O", "O", "O", "O", "O", "O", "O", "O", "O", "O", "O", "O", "O", "O", "O", "O", "O", "O", "O", "O", "Hf", "Hf", "Hf", "Hf", "Hf", "Hf", "Hf", "Hf", "O", "O", "O", "O", "O", "O", "O", "O", "Hf", "Hf", "Hf", "Hf", "Hf", "Hf", "Hf", "Hf", "O", "O", "O", "O", "O", "O", "O", "O", "O", "O", "O", "O", "Sb", "Sb", "Sb", "Sb", "Sb", "Sb", "Sb", "Sb", "Sb", "Sb", "Sb", "Sb", "Sb", "Sb", "Sb", "Sb", "Sb", "Sb", "Sb", "Sb", "Sb", "Sb", "Sb", "Sb", "Sb", "Sb", "Sb", "Sb", "Sb", "Sb", "Sb", "Sb", "Sb", "Sb", "Sb", "Sb", "Sb", "Sb", "Sb", "Sb", "Sb", "Sb", "Sb", "Sb", "Sb", "Sb", "Sb", "Sb", "Sb", "Sb", "Sb", "Sb", "Sb", "Sb", "Sb", "Sb", "Sb", "Sb", "Sb", "Sb"], "positions_angstrom": [[-2.454, -13.933, 5.5], [-2.454, -8.888, 5.5], [-2.454, -3.844, 5.5], [-2.454, -18.978, 5.5], [-6.848, -11.74, 5.515], [-6.848, -6.695, 5.515], [-6.848, -1.65, 5.515], [-6.848, -16.784, 5.515], [-2.361, -11.321, 5.672], [-2.361, -6.276, 5.672], [-2.361, -1.231, 5.672], [-2.361, -16.366, 5.672], [-4.039, -15.128, 5.947], [-4.039, -10.083, 5.947], [-4.039, -5.038, 5.947], [-4.039, -20.173, 5.947], [-0.706, -15.208, 5.973], [-0.706, -10.163, 5.973], [-0.706, -5.118, 5.973], [-0.706, -0.073, 5.973], [-5.944, -14.308, 6.04], [-5.944, -9.263, 6.04], [-5.944, -4.218, 6.04], [-5.944, -19.352, 6.04], [-4.441, -11.901, 6.796], [-4.441, -6.856, 6.796], [-4.441, -1.812, 6.796], [-4.441, -16.946, 6.796], [-2.484, -12.626, 7.228], [-2.484, -7.581, 7.228], [-2.484, -2.536, 7.228], [-2.484, -17.67, 7.228], [-6.286, -12.592, 7.247], [-6.286, -7.548, 7.247], [-6.286, -2.503, 7.247], [-6.286, -17.637, 7.247], [-0.796, -13.868, 7.596], [-0.796, -8.823, 7.596], [-0.796, -3.778, 7.596], [-0.796, -18.912, 7.596], [-3.631, -14.417, 7.706], [-3.631, -9.372, 7.706], [-3.631, -4.327, 7.706], [-3.631, -19.462, 7.706], [-0.757, -11.325, 7.702], [-0.757, -6.28, 7.702], [-0.757, -1.235, 7.702], [-0.757, -16.37, 7.702], [-5.897, -13.879, 9.059], [-5.897, -8.834, 9.059], [-5.897, -3.79, 9.059], [-5.897, -18.924, 9.059], [-3.083, -11.918, 9.101], [-3.083, -6.873, 9.101], [-3.083, -1.828, 9.101], [-3.083, -16.962, 9.101], [-5.81, -11.348, 9.154], [-5.81, -6.303, 9.154], [-5.81, -1.258, 9.154], [-5.81, -16.393, 9.154], [-0.362, -15.119, 9.394], [-0.362, -10.074, 9.394], [-0.362, -5.029, 9.394], [-0.362, -20.164, 9.394], [-4.152, -15.156, 9.566], [-4.152, -10.111, 9.566], [-4.152, -5.066, 9.566], [-4.152, -0.022, 9.566], [-2.184, -14.442, 9.977], [-2.184, -9.397, 9.977], [-2.184, -4.352, 9.977], [-2.184, -19.486, 9.977], [-0.682, -11.91, 10.426], [-0.681, -6.859, 10.431], [-0.678, -1.813, 10.434], [-0.679, -16.951, 10.438], [-5.973, -12.63, 10.835], [-5.969, -7.584, 10.832], [-5.968, -2.542, 10.832], [-5.972, -17.678, 10.838], [-2.514, -12.602, 10.992], [-2.508, -7.557, 11.001], [-2.508, -2.513, 11.005], [-2.512, -17.648, 11.002], [-4.312, -13.873, 11.237], [-4.31, -8.827, 11.236], [-4.308, -3.781, 11.23], [-4.308, -18.916, 11.236], [-7.045, -14.432, 11.293], [-7.046, -9.384, 11.286], [-7.041, -4.337, 11.285], [-7.04, -19.474, 11.293], [-4.222, -11.355, 11.323], [-4.212, -6.312, 11.323], [-4.218, -1.267, 11.323], [-4.222, -16.401, 11.327], [-2.131, -13.852, 12.693], [-2.128, -8.8, 12.7], [-2.125, -3.762, 12.691], [-2.121, -18.897, 12.698], [-6.491, -11.886, 12.698], [-6.481, -6.848, 12.692], [-6.476, -1.791, 12.704], [-6.48, -16.929, 12.72], [-2.084, -11.341, 12.785], [-2.077, -6.305, 12.812], [-2.08, -1.261, 12.812], [-2.088, -16.396, 12.804], [-3.842, -15.126, 13.139], [-3.836, -10.062, 13.129], [-3.833, -5.027, 13.13], [-3.84, -20.173, 13.136], [-0.394, -15.154, 13.16], [-0.39, -10.098, 13.15], [-0.38, -5.065, 13.148], [-0.382, -0.018, 13.163], [-5.682, -14.429, 13.621], [-5.684, -9.387, 13.603], [-5.674, -4.324, 13.59], [-5.671, -19.451, 13.62], [-4.174, -11.785, 14.329], [-4.187, -6.749, 14.338], [-4.181, -1.718, 14.35], [-4.164, -16.842, 14.355], [-2.183, -12.664, 14.411], [-2.181, -7.611, 14.46], [-2.187, -2.594, 14.459], [-2.185, -17.74, 14.443], [-6.085, -12.614, 14.491], [-6.077, -7.582, 14.49], [-6.088, -2.529, 14.486], [-6.094, -17.642, 14.511], [-0.531, -13.844, 14.723], [-0.538, -8.805, 14.729], [-0.52, -3.764, 14.715], [-0.505, -18.896, 14.734], [-3.284, -14.263, 14.899], [-3.274, -9.231, 14.901], [-3.261, -4.224, 14.89], [-3.269, -19.361, 14.89], [-0.457, -11.407, 14.887], [-0.401, -6.354, 14.892], [-0.439, -1.318, 14.899], [-0.483, -16.451, 14.902], [-2.164, -10.588, 17.358], [-5.728, -8.521, 17.538], [-2.087, -14.69, 17.526], [-5.695, -12.659, 17.656], [-2.101, -18.569, 17.681], [-5.677, -16.695, 17.694], [-2.15, -22.646, 17.626], [-5.723, -20.625, 17.489], [-2.192, -26.757, 17.529], [-5.746, -24.633, 17.389], [-7.048, -10.566, 19.031], [-3.36, -8.624, 19.121], [-6.983, -14.656, 19.214], [-3.252, -12.595, 19.146], [-6.949, -18.698, 19.252], [-3.312, -16.591, 19.322], [-6.943, -22.669, 19.109], [-3.394, -20.635, 19.174], [-7.012, -26.65, 19.035], [-3.432, -24.714, 19.082], [-4.652, -10.592, 22.15], [-1.028, -8.574, 22.15], [-4.652, -14.628, 22.15], [-1.028, -12.61, 22.15], [-4.652, -18.664, 22.15], [-1.028, -16.646, 22.15], [-4.652, -22.7, 22.15], [-1.028, -20.682, 22.15], [-4.652, -26.736, 22.15], [-1.028, -24.718, 22.15], [-2.236, -10.592, 23.661], [-5.86, -8.574, 23.661], [-2.236, -14.628, 23.661], [-5.86, -12.61, 23.661], [-2.236, -18.664, 23.661], [-5.86, -16.646, 23.661], [-2.236, -22.7, 23.661], [-5.86, -20.682, 23.661], [-2.236, -26.736, 23.661], [-5.86, -24.718, 23.661], [-7.068, -10.592, 25.932], [-3.444, -8.574, 25.932], [-7.068, -14.628, 25.932], [-3.444, -12.61, 25.932], [-7.068, -18.664, 25.932], [-3.444, -16.646, 25.932], [-7.068, -22.7, 25.932], [-3.444, -20.682, 25.932], [-7.068, -26.736, 25.932], [-3.444, -24.718, 25.932], [-4.652, -10.592, 27.442], [-1.028, -8.574, 27.442], [-4.652, -14.628, 27.442], [-1.028, -12.61, 27.442], [-4.652, -18.664, 27.442], [-1.028, -16.646, 27.442], [-4.652, -22.7, 27.442], [-1.028, -20.682, 27.442], [-4.652, -26.736, 27.442], [-1.028, -24.718, 27.442]]}, "structure_relaxed_by_DFT": {"cell_angstrom": [[-7.248, 0.0, 0.0], [0.0, -20.179, 0.0], [0.0, 0.0, 32.942]], "elements": ["O", "O", "O", "O", "O", "O", "O", "O", "O", "O", "O", "O", "Hf", "Hf", "Hf", "Hf", "Hf", "Hf", "Hf", "Hf", "O", "O", "O", "O", "O", "O", "O", "O", "Hf", "Hf", "Hf", "Hf", "Hf", "Hf", "Hf", "Hf", "O", "O", "O", "O", "O", "O", "O", "O", "O", "O", "O", "O", "O", "O", "O", "O", "O", "O", "O", "O", "O", "O", "O", "O", "Hf", "Hf", "Hf", "Hf", "Hf", "Hf", "Hf", "Hf", "O", "O", "O", "O", "O", "O", "O", "O", "Hf", "Hf", "Hf", "Hf", "Hf", "Hf", "Hf", "Hf", "O", "O", "O", "O", "O", "O", "O", "O", "O", "O", "O", "O", "O", "O", "O", "O", "O", "O", "O", "O", "O", "O", "O", "O", "Hf", "Hf", "Hf", "Hf", "Hf", "Hf", "Hf", "Hf", "O", "O", "O", "O", "O", "O", "O", "O", "Hf", "Hf", "Hf", "Hf", "Hf", "Hf", "Hf", "Hf", "O", "O", "O", "O", "O", "O", "O", "O", "O", "O", "O", "O", "Sb", "Sb", "Sb", "Sb", "Sb", "Sb", "Sb", "Sb", "Sb", "Sb", "Sb", "Sb", "Sb", "Sb", "Sb", "Sb", "Sb", "Sb", "Sb", "Sb", "Sb", "Sb", "Sb", "Sb", "Sb", "Sb", "Sb", "Sb", "Sb", "Sb", "Sb", "Sb", "Sb", "Sb", "Sb", "Sb", "Sb", "Sb", "Sb", "Sb", "Sb", "Sb", "Sb", "Sb", "Sb", "Sb", "Sb", "Sb", "Sb", "Sb", "Sb", "Sb", "Sb", "Sb", "Sb", "Sb", "Sb", "Sb", "Sb", "Sb"], "positions_angstrom": [[-2.454, -13.933, 5.5], [-2.454, -8.888, 5.5], [-2.454, -3.844, 5.5], [-2.454, -18.978, 5.5], [-6.848, -11.74, 5.515], [-6.848, -6.695, 5.515], [-6.848, -1.65, 5.515], [-6.848, -16.784, 5.515], [-2.361, -11.321, 5.672], [-2.361, -6.276, 5.672], [-2.361, -1.231, 5.672], [-2.361, -16.366, 5.672], [-4.039, -15.128, 5.947], [-4.039, -10.083, 5.947], [-4.039, -5.038, 5.947], [-4.039, -20.173, 5.947], [-0.706, -15.208, 5.973], [-0.706, -10.163, 5.973], [-0.706, -5.118, 5.973], [-0.706, -0.073, 5.973], [-5.944, -14.308, 6.04], [-5.944, -9.263, 6.04], [-5.944, -4.218, 6.04], [-5.944, -19.352, 6.04], [-4.441, -11.901, 6.796], [-4.441, -6.856, 6.796], [-4.441, -1.812, 6.796], [-4.441, -16.946, 6.796], [-2.484, -12.626, 7.228], [-2.484, -7.581, 7.228], [-2.484, -2.536, 7.228], [-2.484, -17.67, 7.228], [-6.286, -12.592, 7.247], [-6.286, -7.548, 7.247], [-6.286, -2.503, 7.247], [-6.286, -17.637, 7.247], [-0.796, -13.868, 7.596], [-0.796, -8.823, 7.596], [-0.796, -3.778, 7.596], [-0.796, -18.912, 7.596], [-3.631, -14.417, 7.706], [-3.631, -9.372, 7.706], [-3.631, -4.327, 7.706], [-3.631, -19.462, 7.706], [-0.757, -11.325, 7.702], [-0.757, -6.28, 7.702], [-0.757, -1.235, 7.702], [-0.757, -16.37, 7.702], [-5.897, -13.879, 9.059], [-5.897, -8.834, 9.059], [-5.897, -3.79, 9.059], [-5.897, -18.924, 9.059], [-3.083, -11.918, 9.101], [-3.083, -6.873, 9.101], [-3.083, -1.828, 9.101], [-3.083, -16.962, 9.101], [-5.81, -11.348, 9.154], [-5.81, -6.303, 9.154], [-5.81, -1.258, 9.154], [-5.81, -16.393, 9.154], [-0.362, -15.119, 9.394], [-0.362, -10.074, 9.394], [-0.362, -5.029, 9.394], [-0.362, -20.164, 9.394], [-4.152, -15.156, 9.566], [-4.152, -10.111, 9.566], [-4.152, -5.066, 9.566], [-4.152, -0.022, 9.566], [-2.184, -14.442, 9.977], [-2.184, -9.397, 9.977], [-2.184, -4.352, 9.977], [-2.184, -19.486, 9.977], [-0.679, -11.921, 10.412], [-0.678, -6.873, 10.411], [-0.676, -1.825, 10.419], [-0.678, -16.961, 10.424], [-5.971, -12.63, 10.83], [-5.966, -7.583, 10.823], [-5.966, -2.54, 10.825], [-5.97, -17.676, 10.832], [-2.507, -12.6, 10.984], [-2.502, -7.554, 10.991], [-2.502, -2.51, 10.996], [-2.506, -17.647, 10.995], [-4.314, -13.874, 11.233], [-4.312, -8.828, 11.229], [-4.31, -3.782, 11.226], [-4.31, -18.917, 11.231], [-7.04, -14.44, 11.287], [-7.036, -9.393, 11.279], [-7.033, -4.345, 11.277], [-7.034, -19.482, 11.286], [-4.217, -11.355, 11.322], [-4.212, -6.313, 11.319], [-4.216, -1.268, 11.321], [-4.219, -16.401, 11.326], [-2.132, -13.856, 12.686], [-2.126, -8.809, 12.682], [-2.12, -3.768, 12.676], [-2.121, -18.902, 12.689], [-6.483, -11.894, 12.686], [-6.481, -6.85, 12.673], [-6.474, -1.801, 12.692], [-6.474, -16.935, 12.705], [-2.066, -11.346, 12.768], [-2.06, -6.307, 12.784], [-2.067, -1.263, 12.792], [-2.076, -16.398, 12.791], [-3.839, -15.128, 13.125], [-3.832, -10.066, 13.11], [-3.829, -5.029, 13.111], [-3.837, -20.176, 13.119], [-0.39, -15.159, 13.153], [-0.38, -10.105, 13.14], [-0.373, -5.065, 13.139], [-0.377, -0.023, 13.155], [-5.679, -14.439, 13.611], [-5.673, -9.392, 13.593], [-5.667, -4.332, 13.586], [-5.668, -19.462, 13.608], [-4.164, -11.786, 14.299], [-4.17, -6.761, 14.297], [-4.168, -1.729, 14.315], [-4.156, -16.846, 14.33], [-2.172, -12.663, 14.394], [-2.166, -7.615, 14.424], [-2.176, -2.6, 14.435], [-2.177, -17.744, 14.43], [-6.067, -12.629, 14.474], [-6.061, -7.585, 14.46], [-6.074, -2.535, 14.471], [-6.079, -17.656, 14.489], [-0.527, -13.846, 14.712], [-0.526, -8.803, 14.707], [-0.514, -3.765, 14.703], [-0.503, -18.898, 14.72], [-3.292, -14.253, 14.887], [-3.256, -9.237, 14.89], [-3.251, -4.232, 14.873], [-3.274, -19.359, 14.875], [-0.431, -11.409, 14.873], [-0.386, -6.357, 14.876], [-0.42, -1.321, 14.888], [-0.458, -16.455, 14.89], [-2.155, -10.6, 17.266], [-5.696, -8.545, 17.476], [-2.082, -14.706, 17.491], [-5.683, -12.654, 17.62], [-2.09, -18.566, 17.654], [-5.658, -16.68, 17.664], [-2.13, -22.644, 17.585], [-5.704, -20.634, 17.434], [-2.166, -26.733, 17.447], [-5.71, -24.65, 17.315], [-7.053, -10.559, 18.959], [-3.313, -8.636, 19.035], [-6.974, -14.652, 19.173], [-3.231, -12.59, 19.09], [-6.924, -18.717, 19.195], [-3.3, -16.584, 19.304], [-6.91, -22.688, 19.038], [-3.379, -20.63, 19.132], [-6.977, -26.646, 18.952], [-3.41, -24.722, 19.028], [-4.66, -10.591, 22.094], [-1.035, -8.573, 22.094], [-4.66, -14.627, 22.094], [-1.035, -12.609, 22.094], [-4.66, -18.663, 22.094], [-1.035, -16.645, 22.094], [-4.66, -22.699, 22.094], [-1.035, -20.681, 22.094], [-4.66, -26.735, 22.094], [-1.035, -24.717, 22.094], [-2.243, -10.591, 23.604], [-5.868, -8.573, 23.604], [-2.243, -14.627, 23.604], [-5.868, -12.609, 23.604], [-2.243, -18.663, 23.604], [-5.868, -16.645, 23.604], [-2.243, -22.699, 23.604], [-5.868, -20.681, 23.604], [-2.243, -26.735, 23.604], [-5.868, -24.717, 23.604], [-7.076, -10.591, 25.875], [-3.452, -8.573, 25.875], [-7.076, -14.627, 25.875], [-3.452, -12.609, 25.875], [-7.076, -18.663, 25.875], [-3.452, -16.645, 25.875], [-7.076, -22.699, 25.875], [-3.452, -20.681, 25.875], [-7.076, -26.735, 25.875], [-3.452, -24.717, 25.875], [-4.66, -10.591, 27.386], [-1.035, -8.573, 27.386], [-4.66, -14.627, 27.386], [-1.035, -12.609, 27.386], [-4.66, -18.663, 27.386], [-1.035, -16.645, 27.386], [-4.66, -22.699, 27.386], [-1.035, -20.681, 27.386], [-4.66, -26.735, 27.386], [-1.035, -24.717, 27.386]]}, "work_of_adhesion_is_capped": "The calculated work to part is larger than the metal's own work of cohesion, so the work of adhesion is the latter. The work to part is the interface's, and a margin of under about 0.1 J/m² doesn't settle which would break first.", "notes_on_the_results": {"warnings": ["To fit the cell, the film's area is reduced by over 5%. The metal's surface energy is that strained film's. The comparison with measurements used unstrained ones, so it doesn't test this one.", "The work to part, the contact angle and any cap on the work of adhesion are the strained film's too. A thick film or a drop would shed the strain, and its values would need a less strained cell."]}, "run_times": ["search of a film's placings with PET-MAD (204 atoms): 190 s on 16 vCPUs (AMD EPYC).", "r²SCAN+rVV10 relaxation of a slab (204 atoms): 1,121 s on 60 vCPUs (Intel Xeon).", "r²SCAN+rVV10 relaxation of a slab, 4 runs (60 to 144 atoms): 100 to 526 s each on 16 vCPUs (AMD EPYC).", "r²SCAN+rVV10 levels of a slab (204 atoms): 237 s on 60 vCPUs (Intel Xeon).", "r²SCAN+rVV10 relaxation of a metal's crystal and slab, 4 runs (2 to 8 atoms): 15 to 85 s each on 16 vCPUs (AMD EPYC, Intel Xeon)."]}